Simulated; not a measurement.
{"formula": "SrBi2F11", "space_group": "Ibam", "property": "electric field gradients and quadrupole couplings", "method": {"name": "r²SCAN", "program": "dft", "known_error": "In our tests on 74 crystals, 83 quadrupole couplings of various elements lay typically 10% from the measured ones, and within 25% four times in five, though small ones can be far off."}, "notes": ["The gradients are for atoms at rest. Vzz is the tensor's principal value of largest size. A coupling is the size of eQVzz/h, for the isotope's tabulated quadrupole moment Q (Stone, IAEA, INDC(NDS)-0833, 2021, and for Bi arXiv:2503.19488). A site's number counts its element's sites in the structure's order. The gradients are calculated with harder PAW data than usual, which can change the gradients at elements other than Bi by about a tenth.", "Spin–orbit coupling is left out, which can move the gradients at and beside Bi. In our tests it moved some heavy elements' by next to nothing, and Bi's in Bi₂Se₃ by over half."], "caution": "Some of these results are doubtful; see the notes after them.", "values": {"sites": {"Sr": {"Vzz_1e21_V_per_m2": 1.69, "asymmetry": 0.55, "isotope": "87Sr", "quadrupole_coupling_size_MHz": 12.4, "highest_NQR_line_MHz": 2.02}, "Bi": {"Vzz_1e21_V_per_m2": 27.6, "asymmetry": 0.03, "Vzz_axis": "towards a neighbouring F", "isotope": "209Bi", "quadrupole_coupling_size_MHz": 282, "highest_NQR_line_MHz": 46.9}, "F1": {"Vzz_1e21_V_per_m2": 22.2, "asymmetry": 0.15}, "F2": {"Vzz_1e21_V_per_m2": 19.3, "asymmetry": 0.01}, "F3": {"Vzz_1e21_V_per_m2": 16.8, "asymmetry": 0.11}, "F4": {"Vzz_1e21_V_per_m2": 16.5, "asymmetry": 0.1}}}, "structure": {"cell": {"a": 8.121, "b": 10.342, "c": 11.325}, "sites": [["Sr", "4a", 0, 0, 0.25], ["Bi", "8j", 0.1398, 0.3194, 0], ["F", "4d", 0.5, 0, 0], ["F", "8j", 0.1301, 0.7178, 0], ["F", "16k", 0.1028, 0.1887, 0.1349], ["F", "16k", 0.2387, 0.0737, 0.3729]], "relaxed_in": "r²SCAN", "starting_structure": "a calculated one from the Alexandria database"}, "ground_state": {"method": "r²SCAN", "program": "dft", "energy_above_hull_meV_per_atom": 55, "magnetic_order": "none"}, "notes_on_the_results": {"notes": ["Among the atoms of Bi, Vzz lies along 2 different directions.", "By Löwdin's projections, Bi's p orbital along the axis of Vzz holds 0.44 electrons, and the two across it 0.44 each on average. These counts move charge from anions to cations, so they compare only between sites with like neighbours, and to about 0.03 electron. In our tests an imbalance of under 0.2 electron followed the gradient poorly.", "At Sr, F1, F2, F3 and F4, a coarser mesh of k-points may change the gradient by up to a quarter, or by 0.04 × 10²¹ V/m² where it is small.", "The remaining notes are on the crystal's structure and ground state.", "The ground state's Fermi level lies about 0.7 eV above a gap of about 1.5 eV, with 2 electrons between them for every 28 atoms.", "By the formula's charges, its Bi has a partly filled s shell, so in the real crystal those ions may split into two valences and open a gap. In our tests BaBiO₃, SrBiO₃ and BiO₂ were metals with one Bi site, but had gaps in lower forms with two."]}, "run_times": {"this_property": ["r²SCAN single point with electric field gradients, 2 runs (28 atoms, 800 eV cutoff): 28 s (5×5×5 k-mesh) and 46 s (256 k-points) on 16 vCPUs (AMD EPYC).", "r²SCAN single point (28 atoms, 192 k-points): 28 s on 16 vCPUs (AMD EPYC).", "Together these used 27 vCPU-minutes."]}}